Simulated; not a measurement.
{"formula": "CuPtF6", "space_group": "Cc", "property": "lattice thermal conductivity", "of": {"temperature_K": 300}, "method": {"name": "the phonons' Boltzmann equation with three-phonon, four-phonon and isotope scattering but none by spins, and wave-like tunnelling between branches, on forces from r²SCAN", "program": "The DFT code, phono3py 4.13 and FourPhonon 1.3, with our own scripts for the force constants", "known_error": "In our test of r²SCAN near 300 K on 44 crystals that are bonded in three dimensions, it lay typically 13% above single crystals' measured values and 50% above polycrystals', and one in ten was off by a factor of 2. None of those was a metal or a magnet, or held hydrogen."}, "notes": ["The crystal is taken as perfectly ordered, and any mixing of its elements on one kind of site, as in a solid solution, would usually lower the conductivity, and greatly if their masses differ widely.", "The conductivity is a mean over directions, for the perfect lattice as it is at 0 K, whether or not that survives to this temperature.", "The force constants were fitted to the forces in 70 randomly displaced supercells, with Born charges found by perturbation theory with PBEsol+U, on the crystal as relaxed in that, with a U of 7 eV on Cu.", "The forces are those of the ferromagnetic state that was calculated, at 0 K. Heat that the spins carry is left out, and so is their scattering of phonons. That scattering would lower the lattice's part, above all where the spins are disordered. In our test at 300 K, MnF₂, MnO and MnTe, and NiO and Fe₂O₃ with a U, came out at 0.7 to 1.4 times their measured conductivities, but Cr₂O₃ at 3.4 times.", "The strongest bonds set the cubic forces' share, which says little of a loosely held atom.", "The carriers' medians are weighted by the heat that each mode carries, and that of the free path needn't be the product of the other two. These medians follow whichever modes still carry the heat, so more scattering can raise them.", "Branches are counted from the lowest at each wavevector.", "The phonons' mesh has 450 wavevectors, and a listed mode's share of the heat is that of all its equivalent wavevectors together. The modes nearest Γ also stand for the longer waves that the mesh misses, so their shares, and those of the lowest frequencies, depend on the mesh.", "Tunnelling between branches is in the conductivity, and is left out of the shares of the heat and of the medians.", "The heat capacity and the diffusivity too are the vibrations' alone.", "Wavevectors q are in the reciprocal axes of the conventional cell.", "The values leave out spin–orbit coupling.", "The remaining notes are on the crystal's structure and ground state.", "r²SCAN can choose the wrong magnetic order, or give one to a crystal that really has none."], "caution": "Some of these results are doubtful; see the notes after them.", "values": {"conductivity_W_per_m_K": 3.0, "conductivity_by_axis_W_per_m_K": {"a": 3.0, "b": 3.0, "c": 2.9}, "isotopically_pure_conductivity_W_per_m_K": 3.0, "conductivity_in_100_nm_grains_W_per_m_K": 2.4, "frequency_below_which_heat_is_carried_in_100_nm_grains_cm-1": {"50%": 61, "90%": 173}, "percent_of_heat_by_the_lowest_three_branches_in_100_nm_grains": 58, "lattice_thermal_diffusivity_mm2_per_s": 1.0, "isochoric_heat_capacity_MJ_per_m3_K": 2.84, "heat_carriers": {"median_free_path_nm": 13, "median_speed_km_per_s": 1.9, "median_lifetime_ps": 6.9, "percent_of_heat_capacity_that_carries_half_the_heat": 1.7}, "frequency_below_which_heat_is_carried_cm-1": {"50%": 54, "90%": 154}, "percent_of_heat_by_frequency_cm-1": {"0 to 25": 14, "25 to 50": 32, "50 to 75": 27, "75 to 100": 12, "100 to 125": 3, "125 to 150": 2, "150 to 175": 3, "175 to 200": 2, "200 to 225": 1, "over 225": 4}, "percent_of_heat_by_branch": {"1": 19, "2": 25, "3": 21, "4": 9, "5": 8, "6": 3, "7 to 48": 14}, "modes_that_carry_the_most_heat": [{"branch": 3, "at": "q = (0, 0, 1/5)", "equivalent_wavevectors": 2, "frequency_cm-1": 29, "speed_km_per_s": 4.0, "lifetime_ps": 33, "percent_of_heat": 3.5}, {"branch": 3, "at": "q = (1/9, 0, 0)", "equivalent_wavevectors": 2, "frequency_cm-1": 26, "speed_km_per_s": 3.4, "lifetime_ps": 38, "percent_of_heat": 3.0}, {"branch": 3, "at": "q = (0, 1/5, 0)", "equivalent_wavevectors": 2, "frequency_cm-1": 27, "speed_km_per_s": 3.3, "lifetime_ps": 30, "percent_of_heat": 2.4}, {"branch": 3, "at": "q = (1/9, 1/5, 0)", "equivalent_wavevectors": 4, "frequency_cm-1": 37, "speed_km_per_s": 3.2, "lifetime_ps": 17, "percent_of_heat": 2.1}, {"branch": 2, "at": "q = (1/9, 0, 0)", "equivalent_wavevectors": 2, "frequency_cm-1": 15, "speed_km_per_s": 2.0, "lifetime_ps": 66, "percent_of_heat": 1.8}, {"branch": 1, "at": "q = (0, 1/5, 0)", "equivalent_wavevectors": 2, "frequency_cm-1": 15, "speed_km_per_s": 1.9, "lifetime_ps": 62, "percent_of_heat": 1.7}, {"branch": 2, "at": "q = (0, 1/5, 1/5)", "equivalent_wavevectors": 4, "frequency_cm-1": 20, "speed_km_per_s": 1.9, "lifetime_ps": 30, "percent_of_heat": 1.3}, {"branch": 2, "at": "q = (0, 1/5, 0)", "equivalent_wavevectors": 2, "frequency_cm-1": 20, "speed_km_per_s": 2.5, "lifetime_ps": 28, "percent_of_heat": 1.3}], "heat_capacity_weighted_anharmonic_linewidth_percent_of_frequency": 3.2, "cubic_forces_at_classical_thermal_displacements_percent_of_harmonic": 17, "four_phonon_percent_of_heat_carrying_phonons_scattering": 9, "tunnelling_percent_of_conductivity": 13}, "structure": {"cell": {"a": 4.86, "b": 8.463, "c": 9.296, "beta": 90.16}, "sites": [["Cu", "4a", 0, 0.1677, 0], ["Pt", "4a", 0.0138, 0.4823, 0.7496], ["F", "4a", 0.1714, 0.3164, 0.8745], ["F", "4a", 0.1799, 0.355, 0.3713], ["F", "4a", 0.1938, 0.012, 0.3707], ["F", "4a", 0.3429, 0.1747, 0.1251], ["F", "4a", 0.3452, 0.4833, 0.6263], ["F", "4a", 0.3617, 0.1461, 0.6293]], "relaxed_in": "r²SCAN", "starting_structure": "a calculated one from the Alexandria database"}, "ground_state": {"method": "r²SCAN", "program": "dft", "energy_above_hull_meV_per_atom": 0, "magnetic_order": "ferromagnetic", "kind_of_order_is_decided_in_this_method": false}, "notes_on_the_results": {"notes": ["The conductivity would be 9% higher without four-phonon scattering, and 1% lower in the relaxation-time approximation.", "Our own correction for the longest sound waves, which phono3py's mesh samples poorly, gives 10% of the conductivity.", "The grains' walls are taken to scatter every phonon. The conductivity in grains includes 0.39 W/(m K) of tunnelling, which was calculated again with the walls' scattering added to the modes' widths.", "Tunnelling isn't calculated again for the mean values without four-phonon scattering and with one isotope of each element, but is held at 0.39 W/(m K).", "By the fitted force constants, the lowest optical mode at Γ is 37 cm⁻¹, moving the atoms mostly along a, with 63% of its kinetic energy on Pt and 35% on F; and the lowest mode of the waves that double the cell, at q = (0, 0, 1/2), is 24 cm⁻¹, moving the atoms mostly along a, with 56% of its kinetic energy on Pt, 32% on F and 13% on Cu. Under 40 cm⁻¹ the fit can be off by tens of cm⁻¹, and can hide a weak instability. A mode can be low because its atoms are heavy, so these shares needn't show which atom is held most loosely.", "A separate calculation of its harmonic spectrum, by frozen waves, found no imaginary mode at its own wavevectors.", "The remaining notes are on the crystal's structure and ground state.", "The crystal's relaxation began in space group P-31c with 16 atoms in the primitive cell, and didn't keep that symmetry.", "Without a U, the gap in r²SCAN of a compound with moments on an open d shell can be several times too narrow."]}, "run_times": {"this_property": ["Drawing of randomly displaced supercells: 4 s on 4 vCPUs (AMD EPYC).", "r²SCAN single point, 74 runs (spin-polarised): from 25 s (128 atoms, 4 k-points) to 4.5 min (160 atoms, 9 k-points) on 16 vCPUs, summing to 1.7 h.", "PBEsol+U single point, 2 runs (32 atoms, 24 k-points, spin-polarised): 14 to 86 s each on 4 vCPUs.", "PBEsol+U single point, 2 runs (spin-polarised): 18 s (16 atoms, 240 k-points) and 44 s (32 atoms, 96 k-points) on 16 vCPUs (AMD EPYC).", "PBEsol+U search for the lowest filling of the orbitals (32 atoms, 12 k-points, spin-polarised, light settings): 3.8 min on 4 vCPUs (AMD EPYC).", "PBEsol+U relaxation (32 atoms, 24 k-points, spin-polarised, 9 steps): 54 s on 16 vCPUs (Intel Xeon).", "PBEsol+U single point with band energies, 2 runs (16 atoms, 240 k-points, spin-polarised): 30 s (bands at 40 k-points) and 53 s (bands at 106 k-points) on 16 vCPUs (Intel Xeon).", "PBEsol+U DFPT permittivity and Born charges with their ground state (16 atoms, 120 k-points, further k-points of its own for the field's response, spin-polarised): 60 s on 16 vCPUs (AMD EPYC).", "phono3py and FourPhonon, phonon Boltzmann transport with three-phonon scattering and randomly sampled four-phonon processes, after a fit of force constants to given forces (16 atoms, 450 three-phonon q-points): 11 min on 16 vCPUs (AMD EPYC).", "Together these used 32 vCPU-hours."]}}